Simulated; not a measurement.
{"fragment": "SiF3CH3", "formula": "SiCH3F3", "face": "CoSi₂(111)", "about": "Part of a network of reactions for the thermal atomic layer deposition of CoSi2 on itself. The slab was cut from the crystal at rev-vdW-DF2's lattice (a = 5.349 Å), and is 10.7 Å thick, with its lowest 50% of atoms held and Si outermost. In rev-vdW-DF2 it had the lowest surface energy of 18 endings of 9 low-index faces that aren't polar, each in its smallest cell, at chemical potentials midway between those of the film's equilibria with its two neighbouring solids. In rev-vdW-DF2's tests of this slab with Cl, CO and an adatom, a finer k-mesh than the energies' moved an energy of adsorption by up to 0.02 eV (1.6%), a wider cell (where the site was the same) by 0.01 eV (1.2%), and more held layers by 0.09 eV (7.5%), where the percentages are of those energies' mean size.", "method": "Plane-wave PAW DFT. rev-vdW-DF2 made the structures and vibrations, from starts that learned potentials proposed, and r²SCAN+rVV10, optB88-vdW and RPBE are single points on those structures. optB88-vdW is close kin to rev-vdW-DF2, so their agreement shows little, and RPBE has no dispersion, so it binds large fragments too weakly. A star marks what is adsorbed. Each fragment is alone in its cell on a clean face, where a film that grows is crowded and rough. Energies are electronic, with no zero-point energy unless they say so. The slab is Co36Si72, with its lowest 54 atoms held, in a cell of 1.12 nm² by 30 Å, with a dipole correction. Its k-mesh is 2×2 shifted for structures and 3×3 shifted for energies, which are extrapolated from a Gaussian smearing of 0.2 eV. Each energy had a search for lower electronic states. rev-vdW-DF2's also tested for a magnet, and the other methods have spin only where it found one. Free molecules and solids were relaxed in rev-vdW-DF2 too, in cells and meshes of their own, and each method has one cutoff for them and the slab. Atoms count as bonded within 1.22 times the sum of their covalent radii plus 0.1 Å, and hollows of different stacking aren't told apart. Wavenumbers are with the slab held still, so by the reduced mass the stretch of a bond to one of its atoms is too low, by up to about half where that atom is much the lighter.", "search": "The learned potential PET-MAD relaxed 112 starts, which were made by bringing the free molecule down onto the face, so a form that lies behind a barrier isn't among them. It then tried 96 changes to the lowest. Another learned potential relaxed 144 more starts. DFT relaxed 5 of the proposed structures.", "known_errors": ["Against 9 binding energies of H, O and small molecules on Ru, Rh and Ir, derived from measurements, the mean absolute error was 0.33 eV (29% of the mean size) in rev-vdW-DF2, 0.49 (43%) in r²SCAN+rVV10, 0.33 (29%) in optB88-vdW and 0.29 (25%) in RPBE. In rev-vdW-DF2, all of them were too strong. RPBE's error is mostly that of NH₃ and two alkanes, which it binds too weakly or not at all. In rev-vdW-DF2, 7 differences between them of over 0.2 eV (0.61 on average) were 25% off, and 100% had the right sign. So rev-vdW-DF2 missed our pass mark (0.2 eV and 25%, with differences under 50% off and 85% right in sign). Trends between faces are barely tested. No measured case had a halogen, a precursor or a large ligand, or was on Mo or a compound.", "A random 75 early fragments were searched again, about three times as hard and from another seed. In rev-vdW-DF2 that found a state over 0.1 eV lower (3% of a mean formation energy) in 6 of them, by at most 0.8 eV. The larger ones among them had had about 50 to 65 starts on PET-MAD, where later ones have 112."], "adsorption_energy_eV": {"reaction": "SiF3CH3(g) → SiF3CH3*", "rev-vdW-DF2": -0.27, "r²SCAN+rVV10": -0.3, "optB88-vdW": -0.36, "RPBE": 0.11, "range": "0.47 eV, 181% of their mean size (0.09 eV without RPBE)", "signs": "differ, but only by RPBE's"}, "formation_energy_eV": {"reaction": "CH4(g) + SiH4(g) + 3 HF(g) → SiF3CH3* + 4 H2(g)", "rev-vdW-DF2": -4.14, "r²SCAN+rVV10": -4.42, "optB88-vdW": -4.38, "RPBE": -3.26, "range": "1.16 eV, 29% of their mean size (0.28 eV without RPBE)", "signs": "agree"}, "desorption": {"about": "Whole, by detailed balance with an ideal gas, assuming that every collision sticks with no barrier, on 15 sites a nm². It may react sooner. The adsorbate's atoms vibrate harmonically on a rigid slab, with imaginary modes and those under 50 cm⁻¹ raised to that, which understates the entropy of what is loosely bound.", "°C": [200, 300, 400], "rev-vdW-DF2_zero_point_change_on_adsorbing_eV": 0.01, "free_energy_of_adsorption_at_10_Pa_eV": {"rev-vdW-DF2": [0.86, 1.08, 1.3], "r²SCAN+rVV10": [0.83, 1.05, 1.26], "optB88-vdW": [0.77, 0.99, 1.21]}, "log10_rate_constant_per_s": {"rev-vdW-DF2": [13.0, 13.3, 13.5], "r²SCAN+rVV10": [12.7, 13.1, 13.3], "optB88-vdW": [12.1, 12.6, 12.9], "range": [0.9, 0.7, 0.6]}, "unbound_at_this_structure_or_too_weakly_bound_for_a_rate_in": ["RPBE"]}, "in_rev-vdW-DF2": {"bonded": "no bond to the slab", "bonds_to_the_slab_Å": "none, and the nearest contact is 3.26 Å", "own_bonds_Å": {"C1–H2": 1.1, "C1–H3": 1.1, "C1–H4": 1.1, "C1–Si5": 1.83, "Si5–F6": 1.59, "Si5–F7": 1.59, "Si5–F8": 1.59}, "bader_charge_e": -0.06, "bader_charges_e": {"C1": -0.78, "H2": 0.04, "H3": 0.03, "H4": 0.04, "Si5": 3.17, "F6": -0.86, "F7": -0.84, "F8": -0.86}, "work_function_eV": {"clean": 5.15, "with_it": 5.21}, "largest_move_of_a_slab_atom_Å": 0.01, "wavenumbers_cm-1": "13i 13 27 37 42 49 128 212 214 308 314 364 669 767 768 861 925 937 1261 1397 1400 2950 3026 3036", "structure_Å": "C1 0.00 0.00 3.52; H2 0.83 -0.55 3.99; H3 0.23 0.13 2.46; H4 -0.06 0.99 3.99; Si5 -1.58 -0.91 3.73; F6 -2.81 -0.14 3.07; F7 -1.94 -1.12 5.27; F8 -1.53 -2.36 3.07"}, "run_times": ["a search for a fragment's poses with the learned potential PET-MAD (116 atoms): 2,273 s on 16 vCPUs (Intel Xeon).", "relaxations with a learned potential, and not DFT (116 atoms): 17 s on one shared H100.", "rev-vdW-DF2 relaxation of a slab, 6 runs (108 to 116 atoms): 32 to 529 s each on 16 vCPUs (AMD EPYC, Intel Xeon).", "rev-vdW-DF2 single point on a slab, with a search for lower electronic states, 3 runs (108 to 116 atoms): 27 to 533 s each on 16 vCPUs (AMD EPYC, Intel Xeon).", "r²SCAN+rVV10 single point on a slab, with a search for lower electronic states, 2 runs (108 to 116 atoms): 159 to 322 s each on 16 vCPUs (AMD EPYC, Intel Xeon).", "optB88-vdW single point on a slab, with a search for lower electronic states, 2 runs (108 to 116 atoms): 43 to 137 s each on 16 vCPUs (AMD EPYC, Intel Xeon).", "RPBE single point on a slab, with a search for lower electronic states, 2 runs (108 to 116 atoms): 38 to 80 s each on 16 vCPUs (AMD EPYC, Intel Xeon).", "rev-vdW-DF2 force constants of an adsorbate by finite differences in the DFT code, 2 runs (116 atoms): 345 to 580 s each on 16 vCPUs (AMD EPYC)."]}